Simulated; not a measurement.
{"formula": "UAsSe", "space_group": "P4/nmm", "property": "electric field gradients and quadrupole couplings", "method": {"name": "r²SCAN", "program": "dft", "known_error": "In our tests on 74 crystals, none a known magnet or with a U, 83 quadrupole couplings lay typically 10% from the measured ones, but small ones can be far off, and in four salts with nearly degenerate d orbitals Fe's Mössbauer splittings were mostly 1.6 to 3 times too large."}, "notes": ["The gradients are for atoms at rest. Vzz is the tensor's principal value of largest size. A coupling is the size of eQVzz/h, for the isotope's tabulated quadrupole moment Q (Stone, IAEA, INDC(NDS)-0833, 2021).", "Spin–orbit coupling is left out, which can move the gradients at and beside U. In our tests it moved some heavy elements' by next to nothing, and Bi's in Bi₂Se₃ by over half.", "The gradients are those of the magnetic state, whose order, uneven filling of the orbitals or slight distortion can give a site a gradient or an asymmetry that the structure's symmetry forbids. Where it makes a site's atoms differ, the largest is given. An NQR line leaves out the hyperfine field of that order, which would split it.", "The remaining notes are on the crystal's structure and ground state.", "A partly filled 5f shell has several states in r²SCAN, and a calculation can end in one that is up to 0.1 eV per atom above the lowest, with another gap and another ranking of the magnetic orders. In our tests, r²SCAN's volumes for metals with moments on uranium ran from 4% too small to 7% too large.", "DFT can miss strong correlation in the 5f bands of uranium, so the real states at the Fermi level may be quite different.", "r²SCAN can give a metal moments that are too large, or that the real one lacks, and can choose the wrong order."], "caution": "Some of these results are doubtful; see the notes after them.", "values": {"sites": {"U": {"Vzz_1e21_V_per_m2": null}, "As": {"Vzz_1e21_V_per_m2": -28.2, "asymmetry": 0.0, "Vzz_axis": "along c", "isotope": "75As", "quadrupole_coupling_size_MHz": 212, "highest_NQR_line_MHz": 106}, "Se": {"Vzz_1e21_V_per_m2": -2.82, "asymmetry": 0.0}}}, "structure": {"origin_choice": 2, "cell": {"a": 4.001, "c": 8.677}, "sites": [["U", "2c", 0.25, 0.25, 0.269], ["As", "2a", 0.75, 0.25, 0], ["Se", "2c", 0.25, 0.25, 0.6289]], "relaxed_in": "r²SCAN", "starting_structure": "a measured one from the Crystallography Open Database"}, "ground_state": {"method": "r²SCAN", "program": "dft", "energy_above_hull_meV_per_atom": 0, "magnetic_order": "ferromagnetic", "kind_of_order_is_decided_in_this_method": false}, "notes_on_the_results": {"notes": ["In 10²¹ V/m², Vzz comes out as +5.86 (asymmetry 0.00) at U. That isn't given as a value, since the f shell may be partly filled, and this calculation can't be relied on for which of its orbitals are filled.", "By Löwdin's projections, As's p orbital along the axis of Vzz holds 1.36 electrons, and the two across it 1.00 each on average. These counts move charge from anions to cations, so they compare only between sites with like neighbours, and to about 0.03 electron. In our tests such counts followed large changes of a gradient, but not always those of about 10%.", "At Se, a coarser mesh of k-points may change the gradient by up to a quarter, or by 0.04 × 10²¹ V/m² where it is small.", "The remaining notes are on the crystal's structure and ground state.", "The ground state's moments on uranium are the spins alone, without the orbital moments that spin–orbit coupling brings. The real moments on uranium, and their order, may be quite different, and in many such metals they vanish.", "The magnetic order is undecided, since the lowest states are too close to rank with confidence."]}, "run_times": {"this_property": ["r²SCAN single point with electric field gradients, 2 runs (6 atoms, spin-polarised): 36 s (1,280 k-points) and 91 s (2,800 k-points) on 16 vCPUs (AMD EPYC).", "r²SCAN single point (6 atoms, 576 k-points, spin-polarised): 74 s on 4 vCPUs (AMD EPYC).", "Together these used 39 vCPU-minutes."]}}